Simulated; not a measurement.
{"formula": "CrV3S8", "space_group": "P-6m2", "property": "Bader charges", "method": {"name": "r²SCAN+rVV10, with Bader's analysis of the density", "program": "our DFT code", "known_error": "In our tests on over 100 crystals, our DFT code's and VASP's mean charges of an element differed by 0.01 e in the median, and by about 0.3 e at most, in perchlorates, where our DFT code's match a calculation with all the electrons."}, "notes": ["Sites are numbered by element in the order of the structure's list, and are given only where an element's atoms differ by 0.05 e or more.", "A Bader charge is not an oxidation state: in a salt it's usually smaller, and in an alloy it also counts how the atoms share the space.", "Our own script averages the atoms' charges, and gives any maximum of the density on a bond between two like atoms of a non-metal or metalloid to those atoms.", "Electrons between the atoms, as in an electride, count as an atom's unless the density has a maximum there.", "The remaining notes are on the crystal's structure and ground state.", "r²SCAN+rVV10 can give a metal moments that are too large, or that the real one lacks, and can choose the wrong order."], "caution": "The crystal's structure or ground state is in some doubt; see the notes after the results.", "values": {"mean_charges_e": {"Cr": 1.25, "V": 1.5, "S": -0.72}, "charges_of_unlike_sites_e": {"S1": -0.75, "S2": -0.62, "S3": -0.76, "S4": -0.75}, "mean_basin_volumes_Å3": {"Cr": 8.9, "V": 8.7, "S": 21.5}}, "structure": {"cell": {"a": 3.141, "c": 24.207}, "sites": [["Cr", "1a", 0, 0, 0], ["V", "1d", "1/3", "2/3", 0.5], ["V", "2g", 0, 0, 0.2484], ["S", "2g", 0, 0, 0.4385], ["S", "2h", "1/3", "2/3", 0.059], ["S", "2i", "2/3", "1/3", 0.187], ["S", "2i", "2/3", "1/3", 0.3099]], "relaxed_in": "r²SCAN+rVV10", "starting_structure": "a calculated one, made by putting other elements into a structure from the Materials Project or the Crystallography Open Database and relaxing it with the learned potential PET-OMat"}, "ground_state": {"method": "r²SCAN+rVV10", "program": "our DFT code", "energy_above_hull_meV_per_atom": 76, "magnetic_order": "ferromagnetic", "kind_of_order_is_decided_in_this_method": false}, "notes_on_the_results": {"notes": ["The remaining notes are on the crystal's structure and ground state.", "The magnetic order is undecided, since the lowest states are too close to rank with confidence.", "The ground state's bands, in r²SCAN+rVV10, touch or overlap only slightly, and that functional can close a real gap."]}, "run_times": {"this_property": ["Our DFT code, r²SCAN+rVV10 single point with Bader charges (12 atoms, 512 k-points, spin-polarised): 43 s on 16 vCPUs (AMD EPYC)."]}}